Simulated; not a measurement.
{"formula": "Ca2YbSbBr3", "space_group": "P4/mmm", "property": "spin–orbit splittings at the band edges", "method": {"name": "r²SCAN with spin–orbit coupling", "program": "dft", "known_error": "In our tests on 11 semiconductors with no atom heavier than tellurium, r²SCAN's split-off energies were typically 5% under the measured ones (in Carrier and Wei, arXiv:cond-mat/0403409), while its gaps are usually too narrow, and its spin splittings have had only one test against measurement (Sakano et al., arXiv:1205.3005)."}, "notes": ["The bands, and so the gap, were made self-consistent with spin–orbit coupling, with no atom moved.", "The remaining notes are on the crystal's structure and ground state.", "r²SCAN binds trivalent Yb too weakly, by about 0.6 eV for each Yb atom beyond its usual error, and divalent YbCl₂ by 0.4, in our tests against measurement.", "r²SCAN puts ytterbium's filled 4f states too high, so the real gap may be much wider than r²SCAN's.", "With spin–orbit coupling a gap in r²SCAN+rVV10 is usually too narrow, so it needn't be nearer the real one than the gap without."], "structure": {"cell": {"a": 6.04, "c": 6.047}, "sites": [["Ca", "2e", 0, 0.5, 0.5], ["Yb", "1a", 0, 0, 0], ["Sb", "1b", 0, 0, 0.5], ["Br", "1d", 0.5, 0.5, 0.5], ["Br", "2f", 0, 0.5, 0]], "relaxed_in": "r²SCAN+rVV10", "starting_structure": "a calculated one from the Open Quantum Materials Database"}, "values": {"r²SCAN_gap_without_the_coupling_eV": 0.31, "r²SCAN_gap_with_the_coupling_eV": 0.0}, "ground_state": {"method": "r²SCAN+rVV10", "program": "dft", "energy_above_hull_meV_per_atom": 20, "magnetic_order": "none"}, "notes_on_the_results": {"notes": ["With the coupling any gap is under 0.05 eV in this functional, so there are no band edges to tell of.", "The remaining notes are on the crystal's structure and ground state.", "Spin–orbit coupling takes the ground state's density of states at the Fermi level from 0.00 to 1.68 per eV per atom."]}, "run_times": {"this_property": ["r²SCAN single point, 2 runs (7 atoms): 9 s (48 k-points) and 18 s (180 k-points) on 4 vCPUs (Intel Xeon).", "r²SCAN single point with band energies, 3 runs (7 atoms, 5×5×5 k-mesh): from 17 s (bands at 7 k-points) to 38 s (bands at 76 k-points) on 4 vCPUs (Intel Xeon), summing to 83 s.", "r²SCAN+SOC single point with band energies (7 atoms, 5×5×5 k-mesh, with a search for the band edges over many further k-points): 19 s on 16 vCPUs (Intel Xeon).", "Together these used 12 vCPU-minutes."]}}